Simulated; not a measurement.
{"material": "NiAl(110) on ZrSi(111) (FeB structure)", "family": "metal films on silicides and a germanide", "design": {"metal": "NiAl(110)", "substrate": "ZrSi(111)"}, "interface": "NiAl(110) on ZrSi(111) (FeB structure)", "metal_structure": "caesium chloride", "model": "A clean film on a clean face, at 0 K. It is strained to a common cell with at least six of its atoms to a layer, and never to a smaller one or a multiple of that, even where the two lattices match, so it usually meets the face at many different sites. The work of adhesion is the work to part them, or twice the metal's surface energy if that is less. The contact angle follows from it by the Young–Dupré equation.", "method": "r²SCAN+rVV10 with PAW at 450 eV, in the DFT code. The learned potential PET-MAD searched for the face's reconstruction and the film's placing, and DFT relaxed the lowest that it found, with the ceramic's lower half held and the film's outer layers rigid. There is no dipole correction. Each material's crystal and surface energy, and an insulator's band edges, were calculated once beforehand, and aren't among this design's timed runs.", "check_against_measurements": {"summary": "No measurement of wetting was found for these crystals, so the values are unchecked. On insulating oxides and halides, the same method's changes were 0.73 J/m² off, against 0.84 for predicting none.", "properties": {}}, "warnings": ["The film is perfectly ordered, and none of its elements is let gather at a face. Its contact angle is only formal."], "work_of_adhesion_J_per_m2": 2.69, "work_to_part_J_per_m2": 2.69, "work_to_part_before_sides_relax_J_per_m2": 3.77, "work_to_part_by_PET_MAD_J_per_m2": 2.25, "contact_angle_degrees": 70, "metal_surface_energy_J_per_m2": 2.0, "ceramic_surface_energy_mean_of_both_faces_J_per_m2": 2.1, "first_layer_above_highest_ceramic_atom_angstrom": 1.22, "first_layer_to_nearest_ceramic_atom": {"Al–Si": {"least_angstrom": 2.4, "mean_angstrom": 2.75}, "Al–Zr": {"least_angstrom": 2.88, "mean_angstrom": 3.01}, "Ni–Si": {"least_angstrom": 2.22, "mean_angstrom": 2.78}, "Ni–Zr": {"least_angstrom": 2.52, "mean_angstrom": 2.98}}, "in_the_top_angstrom_of_a_cell_of_the_bare_face": "2 Si and 1 Zr", "area_angstrom2": 99.6, "film_principal_strains": [0.0302, -0.0693], "angle_as_laid_between_film_shortest_in_plane_bond_and_face_shortest_repeat_degrees": 10.0, "k_mesh": [3, 2, 1], "crystals": ["ZrSi is indexed in Pnma, with a = 6.993 Å, b = 3.785 Å, c = 5.306 Å, as DFT relaxed it. It started from the Materials Project's entry mp-893, which PET-MAD relaxed first.", "NiAl is indexed in Pm-3m, with a = 2.857 Å, as DFT relaxed it. It started from the Crystallography Open Database's entry 9008802, which PET-MAD relaxed first."], "structure_relaxed_by_PET_MAD": {"cell_angstrom": [[-6.15, -6.264, 0.0], [9.754, -6.264, 0.0], [0.0, 0.0, 26.597]], "elements": ["Si", "Si", "Zr", "Zr", "Si", "Si", "Zr", "Zr", "Zr", "Zr", "Si", "Si", "Zr", "Zr", "Si", "Si", "Si", "Si", "Zr", "Zr", "Si", "Si", "Zr", "Zr", "Zr", "Zr", "Si", "Si", "Zr", "Zr", "Si", "Si", "Si", "Si", "Zr", "Zr", "Si", "Si", "Zr", "Zr", "Zr", "Zr", "Si", "Si", "Zr", "Zr", "Si", "Si", "Al", "Al", "Al", "Al", "Al", "Al", "Al", "Al", "Al", "Ni", "Ni", "Ni", "Ni", "Ni", "Ni", "Ni", "Ni", "Ni", "Al", "Al", "Al", "Al", "Al", "Al", "Al", "Al", "Al", "Ni", "Ni", "Ni", "Ni", "Ni", "Ni", "Ni", "Ni", "Ni", "Al", "Al", "Al", "Al", "Al", "Al", "Al", "Al", "Al", "Ni", "Ni", "Ni", "Ni", "Ni", "Ni", "Ni", "Ni", "Ni", "Al", "Al", "Al", "Al", "Al", "Al", "Al", "Al", "Al", "Ni", "Ni", "Ni", "Ni", "Ni", "Ni", "Ni", "Ni", "Ni"], "positions_angstrom": [[8.103, -6.78, 5.5], [0.151, -6.78, 5.5], [5.53, -6.273, 6.171], [-2.422, -6.273, 6.171], [-4.617, -4.731, 6.109], [3.336, -4.731, 6.109], [-2.462, -2.905, 6.548], [-0.66, -9.169, 6.548], [0.643, -4.364, 6.793], [2.445, -10.628, 6.793], [4.614, -8.758, 6.846], [2.812, -2.494, 6.846], [2.385, -7.138, 7.169], [0.583, -0.874, 7.169], [7.74, -6.841, 7.834], [-0.212, -6.841, 7.834], [-1.596, -4.846, 8.235], [6.356, -4.846, 8.235], [-4.246, -4.543, 8.864], [3.706, -4.543, 8.864], [3.265, -9.238, 8.987], [1.463, -2.975, 8.987], [5.52, -7.413, 9.283], [-2.432, -7.413, 9.283], [-1.157, -2.515, 9.616], [0.653, -8.784, 9.554], [2.904, -6.97, 9.861], [1.101, -0.731, 9.93], [0.65, -5.401, 9.945], [2.47, -11.69, 10.014], [-2.006, -5.061, 10.618], [5.956, -5.093, 10.626], [6.378, -9.397, 11.136], [4.574, -3.129, 10.994], [3.742, -9.115, 11.548], [1.986, -2.769, 11.828], [-0.216, -1.186, 12.008], [1.536, -7.43, 11.788], [-4.138, -5.663, 12.25], [3.729, -5.687, 12.245], [6.869, -6.996, 12.372], [-1.148, -7.057, 12.32], [1.019, -5.196, 12.564], [2.934, -11.466, 12.792], [-1.142, -3.65, 12.8], [0.785, -9.858, 12.636], [4.638, -7.898, 13.642], [4.355, -3.251, 13.325], [0.099, -15.672, 14.822], [-2.778, -12.743, 15.13], [4.725, -16.796, 14.927], [2.159, -13.835, 14.889], [-0.442, -10.933, 15.014], [6.724, -14.062, 14.689], [4.328, -12.038, 14.962], [-4.309, -15.123, 15.108], [2.777, -18.561, 15.018], [0.547, -17.95, 14.82], [-2.347, -16.177, 14.238], [-4.97, -13.169, 14.023], [2.433, -16.18, 15.324], [-0.138, -13.24, 15.139], [-2.731, -10.303, 15.187], [4.431, -14.448, 15.008], [1.872, -11.428, 14.923], [-0.621, -8.478, 15.018], [1.356, -17.227, 17.096], [-1.218, -14.429, 16.966], [-3.77, -11.563, 17.153], [3.458, -15.086, 17.119], [0.898, -12.293, 17.074], [-1.637, -9.485, 17.097], [5.541, -13.042, 17.024], [-3.174, -16.532, 16.963], [-5.739, -13.664, 16.991], [-0.909, -16.866, 16.935], [-3.477, -14.027, 17.169], [3.677, -17.525, 17.141], [1.095, -14.764, 17.073], [-1.465, -11.978, 17.049], [5.78, -15.432, 17.039], [3.212, -12.692, 17.003], [0.679, -9.836, 17.051], [1.692, -19.63, 16.995], [0.12, -15.793, 19.077], [-2.448, -13.009, 19.077], [4.738, -16.489, 19.077], [2.17, -13.705, 19.077], [-0.398, -10.921, 19.077], [6.788, -14.401, 19.077], [4.22, -11.617, 19.077], [-4.499, -15.097, 19.077], [2.687, -18.577, 19.077], [0.378, -18.229, 19.077], [-2.19, -15.445, 19.077], [-4.757, -12.661, 19.077], [2.428, -16.141, 19.077], [-0.139, -13.357, 19.077], [-2.707, -10.573, 19.077], [4.479, -14.053, 19.077], [1.911, -11.269, 19.077], [-0.657, -8.485, 19.077], [1.404, -17.185, 21.097], [-1.164, -14.401, 21.097], [-3.732, -11.617, 21.097], [3.454, -15.097, 21.097], [0.886, -12.313, 21.097], [-1.682, -9.529, 21.097], [5.504, -13.009, 21.097], [-3.215, -16.489, 21.097], [-5.782, -13.705, 21.097], [-0.906, -16.837, 21.097], [-3.474, -14.053, 21.097], [3.712, -17.533, 21.097], [1.145, -14.749, 21.097], [-1.423, -11.965, 21.097], [5.763, -15.445, 21.097], [3.195, -12.661, 21.097], [0.627, -9.877, 21.097], [1.662, -19.621, 21.097]]}, "structure_relaxed_by_DFT": {"cell_angstrom": [[-6.15, -6.264, 0.0], [9.754, -6.264, 0.0], [0.0, 0.0, 26.597]], "elements": ["Si", "Si", "Zr", "Zr", "Si", "Si", "Zr", "Zr", "Zr", "Zr", "Si", "Si", "Zr", "Zr", "Si", "Si", "Si", "Si", "Zr", "Zr", "Si", "Si", "Zr", "Zr", "Zr", "Zr", "Si", "Si", "Zr", "Zr", "Si", "Si", "Si", "Si", "Zr", "Zr", "Si", "Si", "Zr", "Zr", "Zr", "Zr", "Si", "Si", "Zr", "Zr", "Si", "Si", "Al", "Al", "Al", "Al", "Al", "Al", "Al", "Al", "Al", "Ni", "Ni", "Ni", "Ni", "Ni", "Ni", "Ni", "Ni", "Ni", "Al", "Al", "Al", "Al", "Al", "Al", "Al", "Al", "Al", "Ni", "Ni", "Ni", "Ni", "Ni", "Ni", "Ni", "Ni", "Ni", "Al", "Al", "Al", "Al", "Al", "Al", "Al", "Al", "Al", "Ni", "Ni", "Ni", "Ni", "Ni", "Ni", "Ni", "Ni", "Ni", "Al", "Al", "Al", "Al", "Al", "Al", "Al", "Al", "Al", "Ni", "Ni", "Ni", "Ni", "Ni", "Ni", "Ni", "Ni", "Ni"], "positions_angstrom": [[8.103, -6.78, 5.5], [0.151, -6.78, 5.5], [5.53, -6.273, 6.171], [-2.422, -6.273, 6.171], [-4.617, -4.731, 6.109], [3.336, -4.731, 6.109], [-2.462, -2.905, 6.548], [-0.66, -9.169, 6.548], [0.643, -4.364, 6.793], [2.445, -10.628, 6.793], [4.614, -8.758, 6.846], [2.812, -2.494, 6.846], [2.385, -7.138, 7.169], [0.583, -0.874, 7.169], [7.74, -6.841, 7.834], [-0.212, -6.841, 7.834], [-1.596, -4.846, 8.235], [6.356, -4.846, 8.235], [-4.246, -4.543, 8.864], [3.706, -4.543, 8.864], [3.265, -9.238, 8.987], [1.463, -2.975, 8.987], [5.52, -7.413, 9.283], [-2.432, -7.413, 9.283], [-1.15, -2.51, 9.6], [0.649, -8.783, 9.551], [2.906, -6.971, 9.865], [1.104, -0.73, 9.922], [0.652, -5.402, 9.922], [2.469, -11.694, 10.013], [-2.008, -5.057, 10.625], [5.961, -5.107, 10.619], [6.367, -9.398, 11.142], [4.565, -3.124, 10.996], [3.722, -9.104, 11.562], [1.973, -2.756, 11.801], [-0.244, -1.199, 12.027], [1.502, -7.448, 11.808], [-4.157, -5.667, 12.218], [3.723, -5.693, 12.218], [6.828, -7.004, 12.392], [-1.176, -7.05, 12.328], [1.043, -5.18, 12.538], [2.929, -11.462, 12.787], [-1.15, -3.667, 12.811], [0.762, -9.894, 12.632], [4.585, -7.916, 13.677], [4.321, -3.258, 13.319], [0.09, -15.673, 14.827], [-2.771, -12.707, 15.134], [4.705, -16.844, 14.929], [2.159, -13.853, 14.87], [-0.471, -10.929, 15.023], [6.698, -14.047, 14.672], [4.327, -12.094, 14.943], [-4.288, -15.109, 15.086], [2.737, -18.571, 15.031], [0.542, -17.939, 14.798], [-2.328, -16.213, 14.283], [-4.97, -13.091, 14.049], [2.419, -16.183, 15.326], [-0.136, -13.238, 15.112], [-2.764, -10.265, 15.185], [4.422, -14.505, 15.008], [1.851, -11.439, 14.899], [-0.618, -8.487, 14.996], [1.332, -17.224, 17.084], [-1.229, -14.434, 16.935], [-3.786, -11.563, 17.145], [3.446, -15.088, 17.107], [0.886, -12.287, 17.052], [-1.643, -9.485, 17.084], [5.527, -13.048, 17.018], [-3.186, -16.543, 16.944], [-5.744, -13.658, 16.966], [-0.928, -16.875, 16.879], [-3.483, -14.029, 17.172], [3.661, -17.528, 17.133], [1.084, -14.758, 17.076], [-1.483, -11.985, 17.061], [5.768, -15.435, 17.06], [3.199, -12.701, 16.99], [0.675, -9.811, 17.042], [1.678, -19.628, 16.988], [0.107, -15.79, 19.064], [-2.46, -13.006, 19.064], [4.725, -16.486, 19.064], [2.158, -13.702, 19.064], [-0.41, -10.918, 19.064], [6.776, -14.398, 19.064], [4.208, -11.614, 19.064], [-4.511, -15.094, 19.064], [2.675, -18.574, 19.064], [0.366, -18.226, 19.064], [-2.202, -15.442, 19.064], [-4.77, -12.658, 19.064], [2.416, -16.138, 19.064], [-0.152, -13.354, 19.064], [-2.719, -10.57, 19.064], [4.467, -14.05, 19.064], [1.899, -11.266, 19.064], [-0.669, -8.482, 19.064], [1.391, -17.182, 21.084], [-1.177, -14.398, 21.084], [-3.744, -11.614, 21.084], [3.442, -15.094, 21.084], [0.874, -12.31, 21.084], [-1.694, -9.526, 21.084], [5.492, -13.006, 21.084], [-3.227, -16.486, 21.084], [-5.795, -13.702, 21.084], [-0.918, -16.834, 21.084], [-3.486, -14.05, 21.084], [3.7, -17.53, 21.084], [1.132, -14.746, 21.084], [-1.436, -11.962, 21.084], [5.75, -15.442, 21.084], [3.183, -12.658, 21.084], [0.615, -9.874, 21.084], [1.65, -19.618, 21.084]]}, "notes_on_the_results": {"warnings": ["The ceramic's highest atom, from which the height is taken, is one Si that stands 0.33 Å higher than the top of the bare face. It needn't have risen alone.", "Relaxed from where they part, the two sides would give 2.92 J/m². The work to part is less, since a side lies lower when it's relaxed as it was first made."]}, "run_times": ["search of a film's placings with PET-MAD (120 atoms): 116 s on 16 vCPUs (AMD EPYC).", "r²SCAN+rVV10 relaxation of a slab, 5 runs (48 to 120 atoms): 43 to 762 s each on 16 vCPUs (AMD EPYC)."]}